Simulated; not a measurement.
{"formula": "C2H15MgNO11S", "space_group": "P-1", "property": "relaxed structure and formation energy", "method": {"name": "r²SCAN+rVV10", "program": "dft", "known_error": "On molecular and organic crystals with hydrogen in our tests, none with a Hubbard U, it put 14 formation energies 0.1 eV per atom below their measured enthalpies, and made volumes 5% too small, on average. Its competing phases and elements may have used any of our builds. Put on one zero, their energies agreed within 0.13 meV per atom in nine of ten, but about one magnetic run in fifty ended in another state."}, "notes": ["The hull is built from a list of measured and predicted phases of these elements, in the same method. Most of those were relaxed by a learned potential and then loosely by DFT, which in a few left the potential's cell as it was.", "The formation energy leaves out zero-point energy, which matters with so much hydrogen, and in our tests those of compounds rich in N–H bonds lay 0.06 to 0.19 eV per atom below their measured enthalpies.", "The cohesive energy is relative to free atoms, and not to free molecules.", "The groups are judged by their atoms' distances, and leave out bonds to metals.", "A label such as H1 counts that element's sites, in the structure's order.", "The formation energy is relative to N₂ molecules, H₂ molecules, hcp Mg, graphite, O₂ molecules and orthorhombic S₈.", "Our list of phases has no other structure of this formula, so none was compared.", "In a crystal of molecules, the gap in r²SCAN+rVV10 was typically 35 to 45% narrower than by G₀W₀ in our tests."], "structure": {"cell": {"a": 5.967, "b": 6.666, "c": 12.956, "alpha": 85.16, "beta": 83.12, "gamma": 83.23}, "sites": [["N", "2i", 0.101, 0.4991, 0.1563], ["H", "2i", 0.06, 0.1391, 0.4101], ["H", "2i", 0.0651, 0.032, 0.7906], ["H", "2i", 0.1408, 0.4489, 0.0824], ["H", "2i", 0.1611, 0.6363, 0.1586], ["H", "2i", 0.1903, 0.0133, 0.1789], ["H", "2i", 0.1914, 0.754, 0.6028], ["H", "2i", 0.1901, 0.4303, 0.739], ["H", "2i", 0.1864, 0.3955, 0.205], ["H", "2i", 0.2022, 0.6366, 0.814], ["H", "2i", 0.2569, 0.7411, 0.3716], ["H", "2i", 0.2845, 0.2341, 0.6049], ["H", "2i", 0.3392, 0.5133, 0.3545], ["H", "2i", 0.399, 0.7839, 0.0192], ["H", "2i", 0.4006, 0.3021, 0.4949], ["H", "2i", 0.4133, 0.8559, 0.8996], ["Mg", "1a", 0, 0, 0], ["Mg", "1g", 0, 0.5, 0.5], ["C", "2i", 0.1476, 0.4859, 0.8162], ["C", "2i", 0.2721, 0.3498, 0.896], ["O", "2i", 0.0406, 0.7348, 0.5855], ["O", "2i", 0.0633, 0.9561, 0.1543], ["O", "2i", 0.154, 0.2745, 0.975], ["O", "2i", 0.2034, 0.608, 0.3684], ["O", "2i", 0.2885, 0.3478, 0.5517], ["O", "2i", 0.2974, 0.0451, 0.7023], ["O", "2i", 0.3062, 0.8367, 0.9618], ["O", "2i", 0.3222, 0.977, 0.3882], ["O", "2i", 0.3915, 0.1487, 0.2162], ["O", "2i", 0.4826, 0.3269, 0.879], ["O", "2i", 0.4699, 0.7284, 0.636], ["S", "2i", 0.4859, 0.0866, 0.3168]], "relaxed_in": "r²SCAN+rVV10", "before_relaxation": {"source": "a measured one from the Crystallography Open Database", "space_group": "P-1", "cell": {"a": 5.988, "b": 6.783, "c": 13.391, "alpha": 85.39, "beta": 82.87, "gamma": 82.88}, "sites": [["N", "2i", 0.1078, 0.4976, 0.1544], ["H", "2i", 0.038, 0.165, 0.408], ["H", "2i", 0.047, 0.032, 0.802], ["H", "2i", 0.131, 0.445, 0.096], ["H", "2i", 0.17, 0.608, 0.149], ["H", "2i", 0.174, 0.002, 0.173], ["H", "2i", 0.178, 0.74, 0.598], ["H", "2i", 0.1794, 0.4221, 0.755], ["H", "2i", 0.186, 0.42, 0.196], ["H", "2i", 0.1936, 0.6117, 0.8127], ["H", "2i", 0.236, 0.719, 0.374], ["H", "2i", 0.277, 0.249, 0.597], ["H", "2i", 0.322, 0.522, 0.361], ["H", "2i", 0.384, 0.794, 0.011], ["H", "2i", 0.385, 0.292, 0.505], ["H", "2i", 0.399, 0.85, 0.9103], ["Mg", "1a", 0, 0, 0], ["Mg", "1g", 0, 0.5, 0.5], ["C", "2i", 0.1414, 0.481, 0.8195], ["C", "2i", 0.2621, 0.3521, 0.8988], ["O", "2i", 0.0499, 0.7319, 0.5805], ["O", "2i", 0.0589, 0.9724, 0.151], ["O", "2i", 0.1414, 0.2747, 0.9728], ["O", "2i", 0.2058, 0.6027, 0.3722], ["O", "2i", 0.2834, 0.3371, 0.5493], ["O", "2i", 0.2981, 0.0445, 0.7041], ["O", "2i", 0.309, 0.8462, 0.9638], ["O", "2i", 0.3165, 0.9801, 0.3768], ["O", "2i", 0.4014, 0.151, 0.2139], ["O", "2i", 0.4719, 0.3338, 0.8855], ["O", "2i", 0.4729, 0.7357, 0.6391], ["S", "2i", 0.4865, 0.0862, 0.3119]]}}, "values": {"formation_energy_eV_per_atom": -1.157, "energy_above_hull_meV_per_atom": 35, "cohesive_energy_eV_per_atom": 4.11, "band_gap_eV": 5.94, "gap_is_direct": true, "least_direct_gap_eV": 5.94, "density_g_per_cm3": 1.87, "volume_Å3_per_atom": 8.17, "magnetic_order": "none", "covalent_groups_of_non_metals_per_formula_unit": {"C2H5NO2": 1, "H2O": 5, "SO4": 1}, "dimensions_of_bonding": 0, "is_polar": false, "nearest_neighbours_Å": {"H–O": 0.97, "N–H": 1.03, "H–C": 1.09, "C–O": 1.24, "O–S": 1.48, "Mg–O": 2.04}, "neighbours": {"N": "3 H at 1.03 Å and 1 C at 1.48 Å", "H1, H6, H12, H14 and H15": "1 O at 0.97 to 0.98 Å, facing 1 O at 1.75 to 1.86 Å (O–H···O 158 to 171°)", "H2, H5, H10, H11 and H13": "1 O at 0.98 to 1.00 Å, facing 1 O at 1.65 to 1.72 Å (O–H···O 170 to 175°)", "H3 and H8": "1 N at 1.03 Å, facing 1 O at 1.88 to 1.94 Å (N–H···O 146 to 157°)", "H4": "1 N at 1.03 Å, facing 1 O at 2.14 Å (N–H···O 143°)", "H7 and H9": "1 C at 1.09 Å", "Mg1 and Mg2": "6 O at 2.04 to 2.13 Å [MgO₆ octahedron, angles 86 to 94°]", "C1": "2 H at 1.09 Å (108° apart), 1 N at 1.48 Å and 1 C at 1.52 Å (N–C–C 112°)", "C2": "2 O at 1.24 and 1.27 Å (126° apart) and 1 C at 1.52 Å", "O1, O2, O4, O5 and O7": "2 H at 0.97 to 1.00 Å (106 to 111° apart) and 1 Mg at 2.04 to 2.10 Å", "O3": "1 C at 1.27 Å and 1 Mg at 2.13 Å", "O6, O8, O9 and O11": "1 S at 1.48 to 1.49 Å", "O10": "1 C at 1.24 Å", "S": "4 O (2 at 1.48 and 2 at 1.49 Å)"}, "lowest_mixture_of_other_formulas": [{"formula": "H2O", "space_group": "R-3", "share_of_atoms": 0.484, "formation_energy_eV_per_atom": -1.067, "structure_is_from": "the Materials Project"}, {"formula": "NH4HCO3", "space_group": "Pccn", "share_of_atoms": 0.323, "formation_energy_eV_per_atom": -0.965, "structure_is_from": "the Materials Project"}, {"formula": "MgCO3", "space_group": "R-3c", "share_of_atoms": 0.161, "formation_energy_eV_per_atom": -2.26, "structure_is_from": "the Materials Project"}, {"formula": "S", "share_of_atoms": 0.032}], "energy_above_that_mixture_meV_per_atom": 35}, "measured": ["Measured at an unlisted temperature: a = 5.988 Å, b = 6.783 Å, c = 13.391 Å, α = 85.39°, β = 82.87° and γ = 82.88° (Acta Crystallographica E, 2007; COD 2216350). The relaxed volume is 5.2% smaller. In the measured cell, the relaxed fractional coordinates put every atom but H within 0.16 Å of its measured place, and every H within 0.24 Å. A measured place of H is often rough, above all where it was found with X-rays, which hardly see H and put it too near the atom that it is bonded to.", "Measured: volume 8.62 Å³/atom (293 K, diffraction)."], "notes_on_the_results": {"notes": ["DFT reaches this structure both by itself and after a learned potential has taken the relaxation's first steps. No distortion of lower symmetry was looked for, except any that an order of spins or orbitals brings, so the crystal may be unstable against one.", "Its volume ends 5% smaller than in the measured structure from which it began. The calculation leaves out thermal and zero-point expansion.", "The strongest bonds, judged by their lengths, form separate MgC₄O₈N₂H₁₈, MgO₆H₁₂ and SO₄ groups, and the shortest contact between those is H–O at 1.65 Å. That joins two of one kind of part, and not parts of different kinds. Between atoms other than H it is O–O at 2.64 Å.", "No moments survive from a start with parallel spins.", "The band gap is direct, at the zone-boundary point k = (0, 0.5, 0). The valence bands are as high at a point near k = (−0.14, 0.45, 0.48), to within 0.01 eV. Here k is in the reciprocal axes of the conventional cell."]}, "run_times": {"relaxation_and_ground_state": ["The learned potential PET-MAD, first guess at the structure, which DFT may not use (62 atoms): 2.0 min on 4 vCPUs (AMD EPYC).", "r²SCAN+rVV10 single point, 2 runs (62 atoms, 24 k-points, spin-polarised): 11 to 18 s each on 16 vCPUs.", "r²SCAN+rVV10 relaxation, 3 runs (62 atoms): from 19 s (24 k-points, 11 steps) to 23 s (96 k-points, 2 steps) on 16 vCPUs (AMD EPYC), summing to 63 s.", "r²SCAN+rVV10 single point with band energies, 2 runs (62 atoms, 24 k-points): 32 s (bands at 38 k-points) and 44 s (bands at 84 k-points) on 16 vCPUs (Intel Xeon).", "Together these used 53 vCPU-minutes."]}}